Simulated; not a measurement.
{"formula": "Y2RuIrZn", "space_group": "Imm2", "property": "relaxed structure and formation energy", "method": {"name": "r²SCAN", "program": "dft", "known_error": "On alloys and other crystals with few anions or none in our tests, it missed measured formation enthalpies by 0.05 eV per atom and volumes by 1.5% on average. Its competing phases and elements may have used one too. Put on one zero, their energies agreed within 0.13 meV per atom in nine of ten, but about one magnetic run in fifty ended in another state."}, "notes": ["A learned potential took the relaxation's first steps, and DFT finished it. No distortion of lower symmetry was looked for, except any that an order of spins or orbitals brings, so the crystal may be unstable against one.", "The values with spin–orbit coupling rest on a further run, with no atom moved. All the others leave it out.", "The hull is built from a list of measured and predicted phases of these elements, in the same method. Most of those were relaxed by a learned potential and then loosely by DFT, which in a few left the potential's cell as it was.", "In our tests the cohesive energies of 22 transition metals missed by 0.4 eV per atom on average, and a compound carries its elements' errors in proportion.", "The states at the Fermi level are averaged over about 0.1 eV.", "The formation energy is relative to hcp Y (ferromagnetic in r²SCAN, unlike the real metal; the moments lower that metal by about 40 meV per Y atom), hcp Ru, fcc Ir and hcp Zn.", "Our list of phases has no other structure of this formula, so none was compared."], "structure": {"cell": {"a": 4.192, "b": 8.268, "c": 5.744}, "sites": [["Y", "4d", 0, 0.2921, 0], ["Ru", "2a", 0, 0, 0.2771], ["Ir", "2a", 0, 0, 0.7218], ["Zn", "2b", 0, 0.5, 0.5046]], "relaxed_in": "r²SCAN", "before_relaxation": {"source": "a calculated one from the Open Quantum Materials Database", "space_group": "Imm2", "cell": {"a": 4.209, "b": 8.303, "c": 5.787}, "sites": [["Y", "4d", 0, 0.2921, 0], ["Ru", "2a", 0, 0, 0.2769], ["Ir", "2a", 0, 0, 0.7223], ["Zn", "2b", 0, 0.5, 0.5044]]}}, "values": {"formation_energy_eV_per_atom": -0.606, "energy_above_hull_meV_per_atom": 4, "cohesive_energy_eV_per_atom": 5.23, "band_gap_eV": 0.0, "states_at_fermi_level_per_eV_per_atom": 0.59, "unenhanced_sommerfeld_coefficient_mJ_per_K2_per_mol_of_atoms": 1.39, "density_g_per_cm3": 8.95, "volume_Å3_per_atom": 19.91, "magnetic_order": "none", "formation_energy_with_spin_orbit_eV_per_atom": -0.6, "band_gap_with_spin_orbit_eV": 0.0, "states_at_fermi_level_with_spin_orbit_per_eV_per_atom": 0.61, "dimensions_of_bonding": 3, "is_polar": true, "nearest_neighbours_Å": {"Ru–Ir": 2.55, "Ru–Zn": 2.62, "Y–Ru": 2.89}, "neighbours": {"Y": "3 Ru (1 at 2.89 and 2 at 3.00 Å), 3 Ir (1 at 2.90 and 2 at 3.00 Å), 4 Zn (2 at 3.20, 1 at 3.32 and 1 at 3.37 Å) and 5 Y (1 at 3.44 and 4 at 3.62 Å)", "Ru": "1 Ir at 2.55 Å, 2 Zn at 2.62 Å and 6 Y (2 at 2.89 and 4 at 3.00 Å)", "Ir": "1 Ru at 2.55 Å, 2 Zn at 2.65 Å and 6 Y (2 at 2.90 and 4 at 3.00 Å)", "Zn": "2 Ru at 2.62 Å, 2 Ir at 2.65 Å and 8 Y (4 at 3.20, 2 at 3.32 and 2 at 3.37 Å)"}, "lowest_mixture_of_other_formulas": [{"formula": "Y2Ir2Zn", "space_group": "Immm", "share_of_atoms": 0.317, "formation_energy_eV_per_atom": -0.843, "structure_is_from": "OQMD"}, {"formula": "YRu2", "space_group": "P6_3/mmc", "share_of_atoms": 0.249, "formation_energy_eV_per_atom": -0.314, "structure_is_from": "the Materials Project"}, {"formula": "Y2RuZn4", "space_group": "P4/nmm", "share_of_atoms": 0.239, "formation_energy_eV_per_atom": -0.427, "structure_is_by_analogy": true}, {"formula": "Y5Ir3", "space_group": "P4/ncc", "share_of_atoms": 0.195, "formation_energy_eV_per_atom": -0.832, "structure_is_from": "the Materials Project"}], "energy_above_that_mixture_meV_per_atom": 4}, "notes_on_the_results": {"notes": ["No lower state came from starting with parallel or opposed spins. The first, coarse run had moments, which died in the relaxation."]}, "run_times": {"relaxation_and_ground_state": ["The learned potential PET-MAD, first guess at the structure, which DFT may not use (5 atoms): 16 s on 4 vCPUs (AMD EPYC).", "r²SCAN single point, 8 runs: from 9 s (5 atoms, 360 k-points, light settings) to 48 s (10 atoms, 180 k-points, spin-polarised, light settings) on 4 vCPUs (AMD EPYC), summing to 2.5 min.", "r²SCAN single point, 3 runs (10 atoms, spin-polarised, light settings): from 14 s (180 k-points) to 22 s (192 k-points) on 16 vCPUs (AMD EPYC), summing to 54 s.", "r²SCAN relaxation, 2 runs (5 atoms, 576 k-points, spin-polarised, 6 steps): 25 to 31 s each on 16 vCPUs (AMD EPYC).", "r²SCAN single point with band energies (5 atoms, 576 k-points, bands at 331 k-points): 33 s on 4 vCPUs (AMD EPYC).", "r²SCAN single point with density of states (5 atoms, 256 k-points, 2,048-point k-mesh for the density of states): 19 s on 4 vCPUs (AMD EPYC).", "r²SCAN+SOC single point with density of states (5 atoms, 256 k-points, 2,048-point k-mesh for the density of states): 29 s on 16 vCPUs (AMD EPYC).", "Together these used 52 vCPU-minutes."]}}